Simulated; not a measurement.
{"kind": "the pinning of a ferroelectric domain wall by a point defect", "material": "Hf₀.₅Zr₀.₅O₂ (ordered, in planes that alternate along c)", "phase": "the polar orthorhombic phase (Pca2₁), with its long axis a, its polar and spacer layers of oxygen stacked along b, and its polar axis c. Its non-polar parent is taken as the cubic fluorite", "condition": "on its own relaxed lattice", "wall": "180° wall on (100), with the tetragonal pattern reversed and the polar layers in register", "domains": "B is A under the operation (a,b,−c) about a cation's site of the cubic fluorite. The tetragonal pattern is the oxygen columns' alternating shift along a.", "route": "As the wall moves, the threefold oxygens pass through the cations' plane, into the next tetrahedron along c.", "defect": "a proton bound to O, with a charge of +1", "site": "at (0.25, 0.75, 0.25) of the non-polar parent's cell. The oxygen's site has 3 cation neighbours in A and 3 in B", "method": "Plane-wave PAW DFT at 0 K, with no applied field and no zero-point energy, in our DFT code, whose builds are named with the runs below. The main method is r²SCAN+rVV10, on whose forces the structures were relaxed. The periodic cell has 192 sites and two walls, and is 42 Å long. Its vectors are held at the clean cell's, midway through a step. The defect repeats every 7.1 Å along the wall, one to 51 Å², and every energy is for that area. A uniform background balances its charge, with no correction. Its images make a charged sheet, whose field can attract a wall that is more polarisable than a domain. One wall was put at 6 places, 2.6 Å apart. At each, the defect began on its own site, wherever the switching had carried that, and its diffusion wasn't searched. Deep in a domain the defect lies 10.4 Å or more from either wall. Each time DFT relaxed it, the learned potential PET-MAD then relaxed 11 shaken copies, and DFT tried the lowest other forms that it found, and those from the wall's other places, if any. PET-MAD also relaxed up to 12 starts each time with one nearby oxygen moved by about 1 Å. DFT tried up to three low forms from those, and any like forms from the other places, short of a hop, which lowered none of the structures. Switching carries the defect along, and a wall that leaves it behind wasn't calculated. A wall's stated distance leaves out any slide or lean of under a fifth of a step. At its lowest place, the host's moves and any empty site count from a clean cell whose wall lies only about there, which can shift them by 0.1 Å or more. A climbing elastic band joins each place to the next. It began on the clean wall's path, and on another too where PET-MAD found a lower one from other orders of the moving rows. The values in r²SCAN, PBEsol, LDA and HSE06 are single points on the main method's structures, stretched to each one's own lattice, which tend to agree better than separate relaxations would. Our DFT code's energies are on a shifted 2×2×1 k-mesh, at a cutoff of 540 eV (510 in HSE06). Its search for lower electronic states was on for each of those points, which were closed shells, without spin.", "numerical_checks": "For 55 cases in AlN, GaN and ZnO, a cell of 1.5 or 2 times the area, with longer columns, changed 54 bindings by 0.012 eV on average (7% of their mean size, and 0.15 eV at most, though some under 0.04 eV rose by half or more), and one by 0.22 eV, or 46% (GaN's N vacancy with a charge of +3, which took another form in the wider cell). But the barrier through the defect, less the clean wall's, fell in 46 of the 47 that have one, on average by about 100% of its mean size, and in nine enough to change its sign. For three defects in PbTiO₃, at 2.25 times the area, those two changes were 27% and 87%. For six at HfO₂'s Pbca wall, at twice the area, they were 7% and 104%, and for a charged vacancy the second changed sign. At another of HfO₂'s (010) walls three bindings fell by 8 to 38%, most for a charged vacancy that had held the wall partway through a step. So barriers, and such bindings, hold only for the cell that is named. Other walls of fluorites, and the niobates, hadn't been compared so. In 16 cases VASP's bindings on the same structures differed by 4% on average. Three times as many shaken copies changed none of 15 defects in AlN, HfO₂ and PbTiO₃ by over 1 meV, but shakes can miss a lower form altogether. Only fluorites can have had such starts, and the method says if they did. ", "series": ["The 180° wall on (100), with the tetragonal pattern reversed and the polar layers in register, moving so that the threefold oxygens pass through the cations' plane, into the next tetrahedron along c, in Hf₀.₅Zr₀.₅O₂ (ordered, in planes that alternate along c), on its own relaxed lattice, with a defect at (0.25, 0.75, 0.25) of the non-polar parent's cell, in a supercell of 192 sites, changing the defect", "The 180° wall on (100), with the tetragonal pattern reversed and the polar layers in register, moving so that the threefold oxygens pass through the cations' plane, into the next tetrahedron along c, with a proton bound to O, with a charge of +1, at (0.25, 0.75, 0.25) of the non-polar parent's cell, in a supercell of 192 sites, changing the crystal"], "lab_check": "No measured wall energy, barrier or binding energy was found for HfO₂ or ZrO₂, so these values are unchecked. Of the first twelve 180° walls calculated in Hf₀.₅Zr₀.₅O₂, the main method's lowest is the one that is locally Pbca, which is the one that has been imaged (PMC8814215). That is a weak test, since earlier calculations agree. A preprint's line scans find more La at two of HfO₂'s walls than in the domains (arXiv:2603.15041), and our mark, set beforehand, was that La paired with a vacancy binds by over 0.05 eV at more than half of the walls. It does so at four of the six that were calculated, one of them by only 0.07 eV, and the other two give no binding, since the vacancy hops. That too is weak, as it tests only a sign, and our rule for telling a hop was settled after those runs.", "frame": "The wall lies in the xy plane, with the domain A above it and B below, and a step moves it upwards, so that B grows. From the non-polar parent, A's cations are shifted against its anions towards +x, and B's towards −x, and at a 90° wall both towards +z as well. A row is a line of atoms along x.", "meanings": "The binding energy is how far the lowest of the wall's places lies below the defect deep in the domain that it prefers. It's about zero or negative for a defect that repels the wall. It's counted from the named site, and another may be far lower even in a domain. The highest climb is the largest rise from any place to a later one as the wall passes, where steps beyond those calculated are taken to have the clean barrier.", "binding_energy_eV": {"r²SCAN+rVV10": 0.349, "r²SCAN": 0.36, "PBEsol": 0.335, "LDA": 0.347, "HSE06": 0.378}, "energy_deep_in_B_less_that_deep_in_A_eV": {"r²SCAN+rVV10": -0.002, "r²SCAN": -0.003, "PBEsol": -0.004, "LDA": -0.003, "HSE06": -0.004}, "clean_wall's_barrier_eV": {"r²SCAN+rVV10": 0.112, "r²SCAN": 0.105, "PBEsol": 0.116, "LDA": 0.138, "HSE06": 0.106}, "barrier_of_the_step_through_the_defect_upwards_and_downwards_eV": {"r²SCAN+rVV10": [0.239, 0.014], "r²SCAN": [0.236, 0.013], "PBEsol": [0.219, 0.015], "LDA": [0.243, 0.023], "HSE06": [0.24, 0.011]}, "highest_climb_to_pass_the_defect_upwards_and_downwards_eV": {"r²SCAN+rVV10": [0.477, 0.463], "r²SCAN": [0.48, 0.468], "PBEsol": [0.47, 0.455], "LDA": [0.506, 0.489], "HSE06": [0.5, 0.488]}, "agreement": "The methods agree on the sign of the defect's binding energy to the wall, and span 11% of the largest value. Every method puts the barrier of the step through the defect, as the mean of its two directions, less the clean wall's within 0.02 of zero. The methods agree on the sign of the highest climb to pass the defect, in the harder direction, less the clean wall's barrier, and span 10% of the largest value.", "as_the_wall_passes": {"states": ["defect deep in A", "wall 5.2 Å below the proton's anion", "top of band 1", "wall 2.6 Å below the proton's anion", "top of band 2", "wall 0.1 Å above the proton's anion", "top of band 3", "wall 2.7 Å above the proton's anion", "top of band 4", "wall 5.3 Å above the proton's anion", "top of band 5", "wall 7.9 Å above the proton's anion", "defect deep in B"], "energies_eV": {"r²SCAN+rVV10": [0.0, -0.019, 0.081, -0.06, -0.009, -0.351, -0.112, -0.126, 0.077, 0.017, 0.126, -0.002, -0.002], "r²SCAN": [0.0, -0.02, 0.072, -0.063, -0.022, -0.363, -0.127, -0.139, 0.066, 0.013, 0.118, -0.004, -0.003], "PBEsol": [0.0, -0.019, 0.083, -0.059, 0.003, -0.339, -0.12, -0.135, 0.079, 0.02, 0.131, -0.001, -0.004], "LDA": [0.0, -0.019, 0.106, -0.06, 0.021, -0.35, -0.107, -0.131, 0.1, 0.026, 0.156, 0.0, -0.003], "HSE06": [0.0, -0.021, 0.069, -0.065, -0.015, -0.382, -0.142, -0.153, 0.063, 0.012, 0.118, -0.003, -0.004]}}, "in_r²SCAN+rVV10": {"clean_wall_energy_mJ_per_m2": 250, "single_domain": {"lattice_Å": {"a": 5.251, "b": 5.039, "c": 5.063}, "change_of_polarisation_as_the_wall_passes_by_Berry_phases_µC_per_cm2": 134.4}, "deep_in_A": {"a proton bound to O": {"distances_to_the_nearest_counter_ions_Å": [0.97, 1.96], "Bader_charge": 0.57}, "furthest_move_of_a_host_atom": "Hf, by 0.15 Å"}, "deep_in_B": {"a proton bound to O": {"distances_to_the_nearest_counter_ions_Å": [0.97, 1.96], "Bader_charge": 0.57}, "furthest_move_of_a_host_atom": "Hf, by 0.15 Å"}, "at_the_lowest_of_the_wall's_places": {"a proton bound to O": {"distances_to_the_nearest_counter_ions_Å": [0.97, 2.09], "Bader_charge": 0.57}, "furthest_move_of_a_host_atom": "Hf, by 0.15 Å"}}, "from_the_last_filled_level_to_the_first_empty_one_on_the_k-mesh_deep_in_A_deep_in_B_and_at_the_lowest_place_eV": {"about": "The charged sheet bends the bands across this cell, which can narrow these by 1 eV or more, and in a squat cell its images can widen them. So they're neither the crystal's gap nor a lone defect's level.", "r²SCAN+rVV10": [3.91, 3.75, 4.02], "HSE06": [4.96, 4.79, 5.05], "with_the_walls_and_no_defect": {"r²SCAN+rVV10": 4.36, "HSE06": 5.48}}, "structure_in_r²SCAN+rVV10": {"about": "The atoms within 3.9 Å of the defect at the lowest of the wall's places, in Å from it.", "atoms": ["H 0.000 0.000 0.000", "O 0.410 0.523 -0.705", "O -1.184 -1.260 1.170", "O 1.325 -1.230 1.063", "O 0.674 1.422 1.729", "O -1.117 -1.512 -1.480", "O -1.869 1.457 0.375", "Hf 0.045 2.500 0.045", "Zr -2.578 -0.313 -0.333", "Zr 2.617 -0.339 -0.337", "Hf 0.061 -0.310 2.661", "Hf 0.037 -2.690 -0.006", "Hf 0.285 -0.415 -2.699", "O 1.392 -1.905 -1.470", "O 2.336 0.500 -2.215", "O 3.141 1.486 0.395", "O -2.755 0.497 -2.231", "O -1.805 0.657 3.075", "O -0.334 1.383 -3.351", "O 1.392 3.112 -1.446"]}, "run_times": ["r²SCAN+rVV10 relaxation of the unit cell in our DFT code, with starts or steps proposed by the learned potential PET-MAD, and its Berry phases (12 atoms): 55 s on 8 vCPUs (AMD EPYC).", "r²SCAN+rVV10 relaxations and elastic bands of a clean wall in our DFT code, with starts or steps proposed by the learned potential PET-MAD and a rough term for long-range fields (96 atoms): 1,049 s on 16 vCPUs (AMD EPYC).", "r²SCAN+rVV10 single points in our DFT code, with a search for lower electronic states, 3 runs (96 to 193 atoms): 514 to 2,169 s each on 16 vCPUs (AMD EPYC, Intel Xeon).", "r²SCAN+rVV10 relaxations and elastic bands of the clean wall in the defect's cell, in our DFT code, with starts or steps proposed by the learned potential PET-MAD (192 atoms): 2,527 s on 32 vCPUs (AMD EPYC).", "r²SCAN+rVV10 relaxations of the defect with the wall at one place, in our DFT code, with starts or steps proposed by the learned potential PET-MAD, 8 runs (193 atoms): 331 to 2,864 s each on 16 vCPUs (AMD EPYC, Intel Xeon).", "r²SCAN+rVV10 relaxations in our DFT code, where the defect's forms at the wall's places differed, from each other's: 4 s on 16 vCPUs (AMD EPYC 9755).", "a search by the learned potential PET-MAD for forms of the defect with one anion moved far, and r²SCAN+rVV10 relaxations in our DFT code of any low ones, 8 runs (193 atoms): 118 to 377 s each on 16 vCPUs (AMD EPYC, AMD EPYC 9755, AMD EPYC 9R45, Intel Xeon, Intel Xeon 6975P-C).", "r²SCAN+rVV10 elastic bands of one step of the wall, in our DFT code, with starts or steps proposed by the learned potential PET-MAD, 5 runs (193 atoms): 1,738 to 3,332 s each on 16 vCPUs (Intel Xeon).", "r²SCAN relaxation of the unit cell in our DFT code, with starts or steps proposed by the learned potential PET-MAD, and its Berry phases (12 atoms): 61 s on 8 vCPUs (AMD EPYC).", "r²SCAN single points in our DFT code, with a search for lower electronic states, 2 runs (192 to 193 atoms): 1,567 to 5,400 s each on 16 vCPUs (AMD EPYC, AMD EPYC 9755).", "PBEsol relaxation of the unit cell in our DFT code, with starts or steps proposed by the learned potential PET-MAD, and its Berry phases (12 atoms): 62 s on 8 vCPUs (AMD EPYC).", "PBEsol single points in our DFT code, with a search for lower electronic states, 2 runs (192 to 193 atoms): 370 to 822 s each on 16 vCPUs (Intel Xeon, Intel Xeon 6975P-C).", "LDA relaxation of the unit cell in our DFT code, with starts or steps proposed by the learned potential PET-MAD, and its Berry phases (12 atoms): 55 s on 8 vCPUs (AMD EPYC).", "LDA single points in our DFT code, with a search for lower electronic states, 2 runs (192 to 193 atoms): 613 to 910 s each on 16 vCPUs (Intel Xeon).", "HSE06 relaxation of the unit cell in our DFT code, with starts or steps proposed by the learned potential PET-MAD (12 atoms): 60 s on 8 vCPUs (AMD EPYC).", "HSE06 single points in our DFT code, with a search for lower electronic states, 2 runs (192 to 193 atoms): 3,895 to 14,379 s each on 32 vCPUs (AMD EPYC, Intel Xeon)."]}